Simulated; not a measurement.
{"formula": "HfNiP", "space_group": "P6_3/mmc", "property": "Bader charges", "method": {"name": "r²SCAN, with Bader's analysis of the density", "program": "our DFT code", "known_error": "In our tests on over 100 crystals, our DFT code's and VASP's mean charges of an element differed by 0.01 e in the median, and by about 0.3 e at most, in perchlorates, where our DFT code's match a calculation with all the electrons."}, "notes": ["A Bader charge is not an oxidation state: in a salt it's usually smaller, and in an alloy it also counts how the atoms share the space.", "Our own script averages the atoms' charges, and gives any maximum of the density on a bond between two like atoms of a non-metal or metalloid to those atoms.", "Electrons between the atoms, as in an electride, count as an atom's unless the density has a maximum there.", "The values leave out spin–orbit coupling."], "values": {"mean_charges_e": {"Hf": 1.8, "Ni": -0.63, "P": -1.17}, "mean_basin_volumes_Å3": {"Hf": 13.0, "Ni": 13.0, "P": 17.0}}, "structure": {"cell": {"a": 3.704, "c": 7.243}, "sites": [["Hf", "2a", 0, 0, 0], ["Ni", "2c", "1/3", "2/3", 0.25], ["P", "2d", "1/3", "2/3", 0.75]], "relaxed_in": "r²SCAN", "starting_structure": "a calculated one from the Open Quantum Materials Database"}, "ground_state": {"method": "r²SCAN", "program": "our DFT code", "energy_above_hull_meV_per_atom": 6, "magnetic_order": "none"}, "notes_on_the_results": {"notes": ["The remaining notes are on the crystal's structure and ground state.", "The crystal lies 6 meV per atom above another structure of this formula, one from Alexandria in space group P-6m2."]}, "run_times": {"this_property": ["Our DFT code, r²SCAN single point with Bader charges (6 atoms, 1,183 k-points): 27 s on 4 vCPUs (Intel Xeon)."]}}